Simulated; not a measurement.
{"formula": "Cs3Ce2DyS6", "space_group": "C2/m", "property": "refractive index and optical absorption", "method": {"name": "r²SCAN+rVV10 by independent particles, moved to HSE06's gap, without excitons, local fields, phonons or spin–orbit coupling", "program": "our DFT code", "known_error": "We have no test on magnets or with 4f electrons held in the core, and in our tests on 54 other crystals with direct gaps over 1.2 eV, it missed the refractive index measured below the gap by 3% on average."}, "notes": ["Spin–orbit coupling, which is left out, splits a partly filled f shell, and may change the gap and this spectrum markedly.", "The onsets share the error of HSE06's gap. We have no test on such magnets, and in our tests on 44 magnetic insulators of 3d metals HSE06 missed the measured gap by 0.7 eV on average.", "Coordinates of k are in the reciprocal axes of the conventional cell.", "The remaining notes are on the crystal's structure and ground state.", "Dy is calculated as trivalent, with its 4f electrons held in the core, so their moment and levels are left out. Its PAW file is pslibrary's, regenerated with an added f projector that was set by agreement with VASP.", "r²SCAN leaves the 4f electron of trivalent Ce at the Fermi level, which can make an insulator a metal. A partly filled 4f shell has several states in r²SCAN, and a calculation can end in one that is up to 0.1 eV per atom above the lowest.", "Beside the open 4f shell of trivalent Ce, Eu or Yb, the gap in r²SCAN+rVV10 usually opens at the 4f levels, and was 4 to 8 times too narrow in our tests on five oxides.", "r²SCAN+rVV10 can choose the wrong magnetic order, or give one to a crystal that really has none."], "caution": "Some of these results are doubtful; see the notes after them.", "values": {"refractive_index_at_long_wavelengths": 2.02, "electronic_permittivity": 4.07, "refractive_index_at_589_nm": 2.07, "refractive_index_at_589_nm_by_polarisation": {"perpendicular to the ab plane": 2.02, "along a": 2.1, "along b": 2.1}, "birefringence_at_long_wavelengths": 0.062, "birefringence_at_589_nm": 0.073, "abbe_number": 23, "onset_of_direct_absorption_at_1_per_μm_eV": 2.94, "onset_above_band_gap_eV": 0.15, "onset_of_direct_absorption_at_10_per_μm_eV": 5.23, "direct_absorption_at_589_nm_per_μm": 0, "efficiency_of_an_ideal_solar_cell_0.5_μm_thick_by_direct_absorption_percent": 4.7}, "structure": {"cell": {"a": 7.257, "b": 12.569, "c": 8.378, "beta": 106.78}, "sites": [["Cs", "2a", 0, 0, 0], ["Cs", "4g", 0, 0.3321, 0], ["Ce", "4h", 0, 0.1666, 0.5], ["Dy", "2d", 0, 0.5, 0.5], ["S", "4i", 0.2392, 0, 0.6864], ["S", "8j", 0.2234, 0.3385, 0.6856]], "relaxed_in": "r²SCAN+rVV10", "starting_structure": "a calculated one from the Alexandria database"}, "ground_state": {"method": "r²SCAN+rVV10", "program": "our DFT code", "energy_above_hull_meV_per_atom": 7, "magnetic_order_without_the_4f_moments_of_Dy": "ferromagnetic", "kind_of_order_is_decided_in_this_method": false}, "notes_on_the_results": {"notes": ["Every transition is moved up by 2.18 eV, which makes the least direct gap 2.81 eV, as in HSE06. The band gap in HSE06 is 2.79 eV, and without phonons nothing is absorbed between the two.", "The transition across r²SCAN+rVV10's least direct gap, at the zone-boundary point k = (0, 1, 0), is weak: its Kane energy 2|p|²/m is 0.02 eV, as a mean over polarisations. The first transition at that point whose mean Kane energy is 1 eV or more lies 2.31 eV higher.", "Some polarisation reaches 1 per μm at 2.90 eV, and at 3.07 eV all of them do, a spread of 0.17 eV. The first polarisation lies along b and the last nearly perpendicular to the ab plane, 90° apart.", "Up to 10 eV, the mean ε₂, smoothed by 0.1 eV, has peaks of 0.26 at 3.2 eV, 4.9 at 6.2 eV and 8.4 at 9.4 eV.", "Sunlight (AM1.5G) offers 3.2 mA/cm² above the band gap of 2.79 eV, of which a film 500 nm thick on a mirror, with no reflection at its front, absorbs 2.0. With only the radiative loss of a perfect absorber with that gap, a film's efficiency would be 4.7%. That is as uncertain as the absorption near the edge.", "The shift exceeds the gap that it corrects, so the strength of the absorption near the edge is uncertain. Where that absorption is strong, the index is uncertain too, even at long wavelengths. In a magnet one shift for all transitions is crude, and those within an ion's own shell, which colour many such crystals, are missing. The 4f electrons of Dy are held in the core, so every transition from or to them is missing, and the real crystal can absorb light below these onsets. r²SCAN+rVV10 misplaces the f levels of Ce, so the transitions from or to them are unreliable.", "The remaining notes are on the crystal's structure and ground state.", "The magnetic order is undecided, since the lowest states are too close to rank with confidence.", "The gap depends on the order: in r²SCAN+rVV10 and on the same k-points, another state, with opposed spins and no net moment, has a gap that is 0.06 eV wider."]}, "run_times": {"this_property": ["Our DFT code, HSE06 single point with band energies (12 atoms, 3×3×3 k-mesh, bands at 6 k-points, spin-polarised): 3.2 min on 16 vCPUs (AMD EPYC).", "Our DFT code, r²SCAN+rVV10 single point with independent-particle optics, 2 runs (12 atoms, 144 k-points, spin-polarised): 96 s (1 k-point for the optics, 49 empty bands) and 11 min (94 empty bands, k·p interpolation between the k-points) on 16 vCPUs (Intel Xeon).", "Together these used 4.3 vCPU-hours."]}}